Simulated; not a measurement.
{"formula": "Zn2OS", "space_group": "I-42d", "property": "point defect", "of": {"defect": "S vacancy"}, "method": {"name": "HSE06 supercell at one k-point, with the atoms held where r²SCAN left them after a search in PBEsol, and corrected for its size", "program": "VASP 6.6.1, with our DFT code for the band gap and the permittivities, and pydefect 0.10.1 for the correction", "known_error": "Seven anion vacancies' levels were 0.5 eV from measured ones on average."}, "notes": ["Charges from +2 to 0 were calculated, in a supercell of 64 atoms whose images lie 9.9 Å apart. There, at one mean-value k-point, away from Γ, VASP relaxed seven defect structures with PBEsol, and then, with r²SCAN, the best at each charge that the defect held. A relaxation stops, often at its first step in the second functional, once it is predicted to gain under 4 meV more in the first or 8 meV in the second, and that gain is counted. One that runs out of steps may have up to 50 meV left. The size correction (after Kumagai and Oba) uses a static permittivity of 9.4 to 9.7 by axis.", "The remaining notes are on the crystal's structure and ground state.", "The gap of an oxide of Zn, Cd, In or tetravalent Sn in r²SCAN is often half the real one."], "caution": "Some of these results are doubtful; see the notes after them.", "values": {"host_band_gap_eV": 2.56, "stable_charges": [2, 0], "further_charges_may_be_stable": true, "transition_levels": [{"charges": "+2/0", "above_valence_band_eV": 1.87, "below_conduction_band_eV": 0.69}]}, "structure": {"cell": {"a": 4.958, "c": 9.901}, "sites": [["Zn", "8d", 0.1943, 0.25, 0.125], ["O", "4a", 0, 0, 0], ["S", "4b", 0, 0, 0.5]], "relaxed_in": "r²SCAN", "starting_structure": "a calculated one from the Open Quantum Materials Database"}, "ground_state": {"method": "r²SCAN", "program": "our DFT code", "energy_above_hull_meV_per_atom": 65, "magnetic_order": "none"}, "notes_on_the_results": {"notes": ["VASP then ran HSE06 on three of the defect's structures and on the perfect cell, with the atoms held. Those are the states that were stable in r²SCAN or might become so, and the hybrid hasn't tested any other charge. The valence-band top is the perfect cell's highest level, moved by r²SCAN's step from its k-point to the true top, and the gap of 2.6 eV is HSE06's by our DFT code.", "As the Fermi level rises through the gap, the defect's charge goes from +2 to 0. (+2/0) lies 1.87 eV above the valence-band top and 0.69 eV below the conduction-band bottom. It takes more than one electron at once (negative U), and there the charge +1 lies 0.28 eV higher. No negative state was found to be stable in the gap.", "Counting from the valence-band top, the study from r²SCAN's energies, in the same gap, has (+2/0) at 1.87 eV.", "At a charge of +2, its 4 nearest Zn (at first 2.32 Å away) move about 0.4 Å outwards. At a charge of 0, its 4 nearest Zn (at first 2.32 Å away) move about 0.35 Å inwards.", "No run was made at a negative charge, since the search stops where PBEsol shows no level of the defect's own for more electrons, so such a state isn't ruled out.", "HSE06 often makes so wide a gap too narrow, by a few tenths of an eV or, in the widest, by over 2 eV, so levels may lie further from one edge or both than is given, and one just inside the true gap may be missed."]}, "run_times": {"this_property": ["Our DFT code, r²SCAN single point (8 atoms, 75 k-points): 6 s on 4 vCPUs (Intel Xeon).", "Our DFT code, HSE06 single point with band energies (8 atoms, 75 k-points, bands at 1 k-point): 17 s on 16 vCPUs (AMD EPYC).", "Our DFT code, r²SCAN single point with band energies (8 atoms, 147 k-points, bands at 4 k-points): 8 s on 4 vCPUs (AMD EPYC).", "Our DFT code, r²SCAN DFPT Γ-point phonons, permittivity and Born charges with their ground state (8 atoms, 128 k-points, 432-point k-mesh for the density and further k-points of its own for the field's response): 28 s on 16 vCPUs (AMD EPYC).", "pydefect, finite-size charge corrections, 8 runs: 2 to 3 s each on 4 vCPUs, summing to 18 s.", "Its runs, timed or not, include those on the perfect crystal, and the semilocal search for the defect's structures."]}}